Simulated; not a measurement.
{"property": "formation energy and charge levels of a defect in a 2D semiconductor or insulator", "host": "monolayer MoS₂ (2H) under 2% biaxial tension", "formula": "MoS2", "defect": "Hf on a site of Mo", "symbol": "Hf_Mo", "series": ["Atoms on a site of Mo, in monolayer MoS₂ under 2% biaxial tension, with what is put in changing", "Hf_Mo in monolayer MoS₂, with the biaxial strain changing"], "method": "Plane-wave PAW DFT in our DFT code, on a free-standing monolayer that repeats only in its plane, with no symmetry and no vibrations. r²SCAN+rVV10 made 56 rough relaxations in a cell of 48 sites at one k-point, from different sites, remade bonds, random moves and net spins, and from the lowest neutral shapes among 120 relaxations in a learned potential. The search had no starts from the learned potential PET-MAD. In 3,051 other cases its starts gave a neutral form over 0.1 eV (4% of a typical gap) below the other first starts' in 1.0%, and such a form of another defect in 2.4%. That test covered only neutral states. r²SCAN+rVV10 relaxed the lowest few at each charge in the main cell of 108 sites at Γ, and HSE06, which has no dispersion here, relaxed the lowest few of those, and each charge's shape at the next. r²SCAN+rVV10 also tried HSE06's lowest. rev-vdW-DF2 relaxed only r²SCAN+rVV10's lowest, or failing that HSE06's. Each of these three functionals has its own lattice, which is strained and held. Forces were brought under 0.025 eV/Å. The charges from −2 to +2 were tried. The screened hybrid is a single point on HSE06's structure. It is r²SCAN with a share of exact exchange that follows the sheet's calculated screening, from 6% at short range to 100% at long range. Spin–orbit coupling is only in the values that name it, which are single points with any moment along the normal. Each listed charge's lowest state in the main cell was tested by our DFT code's search for lower electronic states. A charged cell is corrected to a lone defect by our own form of the dielectric-slab correction (after Komsa and others, Phys. Rev. X 4, 031044), with r²SCAN+rVV10's static polarisabilities and the far atoms' potentials.", "lab_check_and_known_error": "This kind missed its lab check for levels, sites and ionisation energies, and passed it for the type of doping. The levels were measured by tunnelling in Mo and W dichalcogenides on substrates, while these sheets are free, and are themselves uncertain by 0.1 to 0.35 eV. With spin–orbit shifts added, HSE06's one-electron levels missed 21 measured depths by 0.30 eV on average (14% of the gap, against a mark of 10%), mostly by being shallower, and ordered 87% of clearly different pairs rightly. Its charge transition levels missed 12 by 0.29 eV (15%), the screened hybrid's by 0.27 (14%), and both ordered only 55% rightly. HSE06 had the measured type of doping in 24 of 26 cases, and the site, shape or spin in 10 of 14, some of them measured on thicker crystals, and two hosts' ionisation energies missed by 3% on average. Before doubtful measurements were set aside those were 25 of 29, 10 of 15 and, for three hosts, 6%. No formation energy was checked against a measurement. In r²SCAN+rVV10, and mostly in Mo and W dichalcogenides, a cell about twice as large moved formation energies and levels by 0.02 eV on average (under 1% of the mean energy or gap), though a shallow carrier's can move by 0.2. In that functional VASP repeated 49 formation energies to 0.02 eV on average (0.7% of their mean size), and 99 levels to under 0.01 eV (0.3% of the gap). In 59 cases from across this kind, a search with three times the starts found an HSE06 state that was over 0.1 eV lower (4% of a typical gap) at 10 of 195 charges, by up to 0.85 eV, though at none in a Mo or W dichalcogenide.", "definitions": "A defect counts as named while its guests stay near their sites and no other atom leaves its own by most of a bond. Other defects of the same atoms, such as swaps, weren't searched in full. Charge transition levels are thermodynamic, between the lowest shapes and spins found at each charge, and include the weakly screened energy of charging a sheet in vacuum. Of the band gaps, only the screened hybrid's and G₀W₀'s have that energy too, so a level just beyond another method's edge (a negative depth) can be inside a free sheet's gap. The screened hybrid's depths can be a few tenths of an eV too large, as its gap is mostly wider than G₀W₀'s and lacks spin–orbit coupling. A substrate or a dielectric would narrow the gap, and make donors and acceptors shallower. A carrier spreads over the cell if its mean weight on the outer half of the atoms is over 60% of that on all. A charge that is only such a carrier isn't counted, and a method that doesn't hold a charge has no value for its levels. A defect that is positive at mid-gap acts as a donor, and one that is negative as an acceptor, while a neutral one may still be a deep trap. There two charges are given where a level lies within 0.1 eV, and a neutral defect's spread carrier counts as given up. The screening length is 2π times the in-plane polarisability. One-electron levels are Kohn–Sham eigenvalues above that method's valence band, aligned by the far atoms with no charge correction. They're among the ten bands on either side of the last filled one, less those that spread over the cell. Without spin or spin–orbit coupling each holds two electrons. HSE06's solid reservoirs have r²SCAN+rVV10's cells, which are scaled to its own minimum unless they hold layers, chains or molecules. In a limit that is rich in one of the host's elements, the monolayer sets the other's, and no further compound is considered. A method in which the monolayer is unstable against its elements has no such limits. Heights count from the bent sheet, and nearest atoms are in Å from the defect's middle, with z along the normal. Moments are Hirshfeld's. A small v is a vacancy.", "notes": ["Hf_Mo(+1) has opposed moments in HSE06, which favours them, so it may be a broken-symmetry stand-in for the true spin state.", "Hf_Mo(0) has opposed moments in HSE06, which favours them, so it may be a broken-symmetry stand-in for the true spin state. Its largest moment is 0.4 μB there, and 0.0 in r²SCAN+rVV10.", "At the charge +2, HSE06 didn't hold a further hole at the defect.", "At the charge +1, r²SCAN+rVV10's lowest state spreads a carrier over the cell, and the one that would count has an excited spin, higher than HSE06's, so that method's values and those of the runs that start from it are left out.", "In the screened hybrid the charge +1 is stable over less than 0.15 eV, which is within the method's error.", "In HSE06 the charge -2 is stable over less than 0.15 eV, which is within the method's error."], "host_values": {"lattice_constants_Å": {"HSE06": [3.213], "r²SCAN+rVV10": [3.236], "rev-vdW-DF2": [3.233]}, "bonds_in_HSE06_Å": {"Mo–S": [2.4]}, "band_gap_eV": {"HSE06": 1.75, "screened hybrid": 2.24, "r²SCAN+rVV10": 1.29, "rev-vdW-DF2": 1.31, "r²SCAN+rVV10 with spin–orbit coupling": 1.29}, "valence_band_from_the_vacuum_eV": {"HSE06": -6.28, "screened hybrid": -6.51, "r²SCAN+rVV10": -6.02, "rev-vdW-DF2": -6.06, "r²SCAN+rVV10 with spin–orbit coupling": -6.01}, "static_screening_length_in_r²SCAN+rVV10_Å": 43.9, "formation_energy_eV_per_formula_unit": {"HSE06": -2.88, "r²SCAN+rVV10": -2.74, "rev-vdW-DF2": -2.64}}, "formation_energy_when_neutral_eV": {"from hcp Hf and bcc Mo": {"HSE06": -0.68, "r²SCAN+rVV10": -0.97, "rev-vdW-DF2": -0.71}, "on the two limits": "They are lower bounds, since a guest's own compounds with the host's elements may form first, which can raise them by several eV.", "Mo-rich, with Hf from hcp Hf": {"HSE06": -0.68, "r²SCAN+rVV10": -0.97, "rev-vdW-DF2": -0.71}, "S-rich, with Hf from hcp Hf": {"HSE06": -3.56, "r²SCAN+rVV10": -3.71, "rev-vdW-DF2": -3.35}}, "charge_with_the_Fermi_level_at_mid_gap": {"HSE06": "-1", "screened hybrid": "-1"}, "charges_stable_within_the_gap": {"HSE06": [0, -1, -2], "screened hybrid": [1, 0, -1, -2]}, "charge_transition_levels": [{"transition": "(+1/0)", "from_the_vacuum_eV": {"HSE06": -6.44, "screened hybrid": -6.44}, "above_the_valence_band_eV": {"HSE06": -0.16, "screened hybrid": 0.06}, "below_the_conduction_band_eV": {"HSE06": 1.91, "screened hybrid": 2.17}}, {"transition": "(0/-1)", "from_the_vacuum_eV": {"HSE06": -5.5, "screened hybrid": -5.5, "r²SCAN+rVV10": -5.43, "rev-vdW-DF2": -5.45, "r²SCAN+rVV10 with spin–orbit coupling": -5.43}, "above_the_valence_band_eV": {"HSE06": 0.77, "screened hybrid": 1.01, "r²SCAN+rVV10": 0.58, "rev-vdW-DF2": 0.6, "r²SCAN+rVV10 with spin–orbit coupling": 0.58}, "below_the_conduction_band_eV": {"HSE06": 0.98, "screened hybrid": 1.23, "r²SCAN+rVV10": 0.71, "rev-vdW-DF2": 0.71, "r²SCAN+rVV10 with spin–orbit coupling": 0.71}}, {"transition": "(-1/-2)", "from_the_vacuum_eV": {"HSE06": -4.56, "screened hybrid": -4.53, "r²SCAN+rVV10": -4.47, "rev-vdW-DF2": -4.52, "r²SCAN+rVV10 with spin–orbit coupling": -4.47}, "above_the_valence_band_eV": {"HSE06": 1.72, "screened hybrid": 1.98, "r²SCAN+rVV10": 1.54, "rev-vdW-DF2": 1.54, "r²SCAN+rVV10 with spin–orbit coupling": 1.54}, "below_the_conduction_band_eV": {"HSE06": 0.03, "screened hybrid": 0.26, "r²SCAN+rVV10": -0.25, "rev-vdW-DF2": -0.23, "r²SCAN+rVV10 with spin–orbit coupling": -0.25}}], "agreement_of_the_methods": "HSE06, r²SCAN+rVV10 and rev-vdW-DF2 agree on the sign of the formation energy from the elements, and span 0.29 eV, or 30% of the largest. HSE06 and screened hybrid agree on its charge at mid-gap. From the vacuum, the 2 functionals' (+1/0) levels span 0.00 eV, or 0% of HSE06's gap. From the vacuum, the 4 functionals' (0/-1) levels span 0.07 eV, or 4% of HSE06's gap. From the vacuum, the 4 functionals' (-1/-2) levels span 0.09 eV, or 5% of HSE06's gap.", "states": [{"charge": 1, "method": "HSE06", "net_spin_μB": 1, "structure": "One Hf lies on a site of Mo, with 6 S at 2.52 Å and 6 Mo at 3.31 Å.", "largest_moments_μB": ["Mo 0.39", "Mo 0.39", "Mo -0.34", "Mo -0.34", "Mo 0.33", "Mo 0.32", "Hf 0.09"], "Bader_charges_e": ["Hf +2.06"], "one_electron_levels_in_the_gap_eV": {"HSE06": ["0.56: up, empty, 57% on Mo, 34% on S, 9% on Hf", "1.55: up, empty, 79% on Mo, 21% on S", "0.39: down, empty, 63% on Mo, 29% on S, 8% on Hf", "0.74: down, empty, 55% on Mo, 35% on S, 10% on Hf"]}, "charge_correction_eV": 0.71, "nearest_atoms": ["Hf 0.00 0.00 0.00", "S 0.00 1.99 1.54", "S 0.00 1.99 -1.54", "S 1.73 -1.00 1.54", "S -1.73 -1.00 1.54", "S 1.73 -1.00 -1.54", "S -1.73 -1.00 -1.54", "Mo -1.68 -2.85 0.00", "Mo 1.68 -2.85 0.00", "Mo -3.31 -0.05 0.00", "Mo 3.31 -0.05 0.00", "Mo -1.63 2.89 0.00", "Mo 1.63 2.89 0.00"], "next_states_found": [{"higher_by_eV": {"HSE06": 0.08}, "net_spin_μB": 3, "structure": "One Hf lies on a site of Mo, with 6 S at 2.52 Å and 6 Mo at 3.32 Å."}]}, {"charge": 0, "method": "HSE06", "net_spin_μB": 0, "structure": "One Hf lies on a site of Mo, with 6 S at 2.52 Å and 6 Mo at 3.27 (×2), 3.30 (×2) and 3.32 (×2) Å.", "largest_moments_μB": ["Mo 0.36", "Mo -0.36", "Mo -0.24", "Mo 0.24", "Mo 0.11", "Mo -0.11"], "Bader_charges_e": ["Hf +2.04"], "one_electron_levels_in_the_gap_eV": {"HSE06": ["0.69: up, empty, 56% on Mo, 35% on S, 9% on Hf", "0.69: down, empty, 56% on Mo, 35% on S, 9% on Hf"], "r²SCAN+rVV10 with spin–orbit coupling": ["0.25 (×2): empty"]}, "nearest_atoms": ["Hf 0.00 0.00 0.00", "S 1.74 -1.01 1.53", "S 0.02 1.99 1.54", "S 0.02 1.99 -1.54", "S 1.74 -1.01 -1.54", "S -1.71 -1.01 1.54", "S -1.71 -1.01 -1.55", "Mo -1.62 2.84 0.00", "Mo -3.27 -0.02 0.00", "Mo 1.63 2.87 0.00", "Mo -1.67 -2.85 0.00", "Mo 1.70 -2.85 0.00", "Mo 3.32 -0.05 0.00"], "next_states_found": [{"higher_by_eV": {"HSE06": 0.09}, "net_spin_μB": 2, "structure": "One Hf lies on a site of Mo, with 6 S at 2.51 (×4) and 2.53 (×2) Å and 6 Mo at 3.25 (×2), 3.30 (×2) and 3.34 (×2) Å."}]}, {"charge": -1, "method": "HSE06", "net_spin_μB": 1, "structure": "One Hf lies on a site of Mo, with 6 S at 2.52 Å and 6 Mo at 3.28 Å.", "largest_moments_μB": ["Mo 0.15", "Mo 0.15", "Mo 0.13", "Mo 0.12", "Mo 0.10", "Mo 0.10", "Hf 0.09"], "Bader_charges_e": ["Hf +2.01"], "one_electron_levels_in_the_gap_eV": {"HSE06": ["0.24: up, filled, 54% on Mo, 37% on S, 8% on Hf", "0.13 (×2): down, filled, 64% on Mo, 29% on S, 7% on Hf", "0.82: down, empty, 54% on Mo, 37% on S, 9% on Hf"], "r²SCAN+rVV10 with spin–orbit coupling": ["0.08: filled", "0.23: filled", "0.48: empty"]}, "charge_correction_eV": 0.73, "nearest_atoms": ["Hf 0.00 0.00 0.00", "S 1.71 -0.99 1.55", "S 1.71 -0.99 -1.55", "S -0.01 1.99 1.55", "S -0.01 1.99 -1.55", "S -1.73 -0.99 1.55", "S -1.73 -0.99 -1.55", "Mo 3.28 -0.01 0.00", "Mo 1.65 -2.83 0.00", "Mo 1.62 2.86 0.00", "Mo -1.66 -2.83 0.00", "Mo -1.63 2.86 0.00", "Mo -3.29 -0.02 0.00"]}, {"charge": -2, "method": "HSE06", "net_spin_μB": 0, "structure": "One Hf lies on a site of Mo, with 6 S at 2.51 Å and 6 Mo at 3.28 Å.", "Bader_charges_e": ["Hf +2.00"], "one_electron_levels_in_the_gap_eV": {"HSE06": ["0.14 (×2): filled, 64% on Mo, 30% on S, 6% on Hf", "0.50: filled, 54% on Mo, 37% on S, 9% on Hf"], "r²SCAN+rVV10 with spin–orbit coupling": ["0.05 (×2): filled", "0.16 (×2): filled", "0.48 (×2): filled"]}, "charge_correction_eV": 2.96, "nearest_atoms": ["Hf 0.00 0.00 0.00", "S 1.70 -0.98 1.56", "S 0.00 1.97 1.56", "S 0.00 1.97 -1.56", "S 1.70 -0.98 -1.56", "S -1.70 -0.98 1.56", "S -1.70 -0.98 -1.56", "Mo 1.63 2.84 0.00", "Mo -1.63 2.84 0.00", "Mo 1.64 -2.83 0.00", "Mo 3.28 -0.01 0.00", "Mo -3.28 -0.01 0.00", "Mo -1.65 -2.83 0.00"]}], "run_times": ["r²SCAN+rVV10 single point in our DFT code (48 atoms): 21 s on 4 vCPUs (Intel Xeon).", "r²SCAN+rVV10 rough relaxations of the search, up to eight in turn, in our DFT code, 14 runs (48 atoms): 60 to 1,244 s each on 4 vCPUs (AMD EPYC 9755).", "relaxations with a learned potential, and not DFT (48 atoms): 2 s on one shared H100.", "r²SCAN+rVV10 single point in our DFT code, 6 runs (108 atoms): 36 to 196 s each on 16 vCPUs (AMD EPYC 9755, Intel Xeon, Intel Xeon 6975P-C).", "r²SCAN+rVV10 relaxation in our DFT code, 7 runs (108 atoms): 69 to 311 s each on 16 vCPUs (AMD EPYC 9755).", "HSE06 single point in our DFT code (108 atoms): 9 s on one H200.", "HSE06 relaxation in our DFT code, 8 runs (108 atoms): 11 to 29 s each on one H100.", "HSE06 search for a lower electronic state in our DFT code, 5 runs (108 atoms): 34 to 150 s each on one H100.", "r²SCAN+rVV10 search for a lower electronic state in our DFT code, 4 runs (108 atoms): 363 to 1,391 s each on 16 vCPUs (AMD EPYC 9755).", "screened hybrid single point in our DFT code (108 atoms): 485 s on 16 vCPUs (AMD EPYC).", "screened hybrid single point with a search for a lower electronic state in our DFT code, 4 runs (108 atoms): 33 to 105 s each on one H100.", "rev-vdW-DF2 single point in our DFT code (108 atoms): 69 s on 16 vCPUs (Intel Xeon).", "rev-vdW-DF2 relaxation with a search for a lower electronic state in our DFT code, 4 runs (108 atoms): 63 to 247 s each on 16 vCPUs (AMD EPYC 9755).", "r²SCAN+rVV10 spin–orbit single point in our DFT code (108 atoms): 188 s on 32 vCPUs (Intel Xeon).", "r²SCAN+rVV10 spin–orbit single point with a search for a lower electronic state in our DFT code, 4 runs (108 atoms): 17 to 96 s each on one H100."]}